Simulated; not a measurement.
{"material": "amorphous Ca₇₀Ti₃₀", "nominal_atomic_percent": {"Ca": 70.0, "Ti": 30.0}, "how_its_cells_were_made": "The learned potential PET-MAD-S 1.6 cooled 6 melts of about 100 atoms (starting temperature 1400 to 1700 K) at 15 to 19 K/ps, with its pressure corrected to DFT's, to 45% of their starting temperature, and then to 300 K in a few ps. VASP, in r²SCAN at one k-point, without spin, then relaxed each glass's atoms and volume at 0 K. So fast a quench leaves more disorder than a real glass has, and the composition may really crystallise or unmix.", "caution": "Some of these results are doubtful; see the notes after them.", "cell": "Number 5 of 6. One cell's values scatter about the glass's.", "atoms_in_the_cell": {"Ca": 70, "Ti": 30}, "structure": {"method": "A learned potential's quench, relaxed in r²SCAN by VASP.", "cubic_cell_side_angstrom": 15.264, "positions_angstrom": {"Ca": [[1.17, 7.31, 0.16], [8.02, 7.56, 8.23], [13.61, 8.18, 12.68], [4.92, 9.21, 10.73], [4.26, 4.7, 14.36], [12.84, 11.44, 3.53], [0.82, 3.08, 13.65], [14.21, 9.93, 6.5], [1.42, 4.39, 2.34], [6.45, 5.28, 5.76], [13.91, 7.58, 3.13], [0.28, 12.17, 9.55], [2.46, 0.84, 3.79], [6.16, 13.98, 13.56], [6.21, 9.59, 5.84], [7.49, 3.26, 0.04], [12.25, 13.52, 7.87], [4.97, 3.15, 8.95], [13.3, 5.29, 15.22], [12.24, 0.1, 4.13], [13.6, 4.53, 11.42], [8.61, 3.83, 8.86], [14.47, 10.42, 0.32], [4.01, 12.73, 10.94], [0.02, 6.02, 6.38], [9.4, 13.59, 11.37], [12.72, 12.42, 12.14], [2.83, 3.67, 5.94], [1.39, 10.03, 3.58], [3.78, 6.68, 8.28], [14.93, 1.59, 6.46], [6.63, 14.98, 9.21], [13.33, 3.91, 4.0], [10.17, 4.12, 12.71], [7.21, 13.18, 5.94], [1.72, 10.21, 12.7], [11.15, 2.75, 1.33], [1.26, 3.79, 9.33], [3.19, 7.22, 4.7], [2.87, 15.12, 7.84], [9.98, 10.7, 5.87], [9.4, 13.22, 2.96], [12.38, 13.46, 0.5], [9.24, 15.18, 14.93], [0.22, 13.32, 5.57], [2.83, 10.41, 7.39], [11.57, 7.31, 6.25], [11.84, 10.03, 9.36], [0.62, 14.08, 13.39], [3.87, 12.75, 4.61], [5.98, 14.89, 2.12], [3.35, 1.13, 11.6], [8.54, 1.77, 3.35], [10.87, 6.72, 10.29], [12.68, 1.17, 13.45], [14.74, 1.18, 1.46], [7.17, 1.98, 11.98], [0.12, 8.03, 9.43], [5.06, 4.01, 2.69], [14.74, 0.62, 10.19], [2.25, 6.39, 11.89], [12.47, 3.84, 7.98], [9.87, 4.33, 5.3], [11.0, 1.33, 10.24], [7.9, 11.07, 9.36], [3.34, 0.84, 0.09], [1.4, 13.09, 1.69], [5.86, 1.41, 5.73], [6.27, 5.7, 11.34], [9.6, 0.73, 6.83]], "Ti": [[3.11, 10.14, 0.67], [10.78, 6.24, 2.69], [10.74, 8.84, 3.24], [6.32, 6.71, 0.61], [4.68, 12.03, 1.37], [6.05, 9.52, 0.89], [3.36, 12.57, 14.4], [10.1, 5.67, 0.28], [5.02, 10.84, 13.89], [6.32, 8.34, 13.42], [6.39, 7.56, 3.1], [8.3, 8.32, 11.86], [10.56, 7.48, 13.49], [7.62, 11.79, 0.38], [8.78, 7.41, 4.24], [8.77, 9.35, 14.49], [8.15, 9.91, 3.0], [4.11, 8.18, 14.39], [11.61, 8.16, 0.7], [8.83, 7.76, 1.46], [11.49, 10.06, 14.19], [4.04, 7.64, 1.7], [10.03, 10.12, 12.07], [7.51, 10.98, 12.75], [8.13, 6.41, 13.9], [8.16, 5.37, 2.46], [10.27, 10.64, 1.29], [4.58, 9.83, 3.14], [9.74, 11.92, 14.09], [6.48, 11.74, 2.92]]}}, "density": {"method": "The volume that VASP's r²SCAN gave after the learned potential's quench.", "known_error": "Against 31 measured amorphous metals it was 3% high on average, and its root-mean-square error in a change was 9%.", "g_per_cm3": 1.98}, "resistivity": {"method": "Calculated by the Kubo–Greenwood formula, in r²SCAN without spin, by our plane-wave PAW DFT code, at 500 eV on a shifted 3×3×3 mesh. The formula's delta function is broadened to a half-width of 0.1 eV at 1/e of its height. The conductivity is averaged over the axes. The structure is VASP's relaxed one, with no thermal motion, so the temperature enters only by the Fermi function. Spin–orbit coupling, localisation beyond the cell, and a real sample's impurities, voids and surfaces are left out.", "known_error": "It narrowly missed our bar on 93 measured amorphous metals with under 40% of Mn, Fe and Co. It was about 10% low on average, and the root-mean-square error of the logarithm was 26% (32% among films), against 53% for one constant. By a split made afterwards, the 71 that are based on transition metals give 21% against 28%, with 83% of clearly different pairs in the right order, where our bar is 85%. All ten that measure over 300 µΩ cm came out at 0.4 to 0.7 of that. Only one of the 93 held nitrogen, and none was a boride or phosphide of an early transition metal.", "at_300_k_microohm_cm": 118.0, "at_other_broadenings_microohm_cm": {"0.05 eV": 116.0, "0.2 eV": 124.0, "0.4 eV": 158.0}, "notes_on_the_results": {"cautions": ["Among the checked alloys that were calculated at 100 to 200 µΩ cm, one constant did as well as this method (22%), so a small difference from another such alloy may not be real."]}}, "density_of_states": {"method": "Our sums over the same levels, in r²SCAN without spin, by our plane-wave PAW DFT code, each broadened by exp(−x²/s²) with s = 0.15 eV, and counting both spins.", "known_error": "It wasn't checked against measurements. A measured Sommerfeld coefficient is larger than the bare one, by the electrons' coupling to vibrations and spins.", "at_the_fermi_level_per_ev_and_atom": 1.2}, "notes_on_the_results": {"caution": ["Some or all of this alloy's cells have partly unmixed, into domains about as wide as a cell. So the values can depend on the cell's size, and needn't be a uniform glass's."]}, "run_times": ["r²SCAN ground state and Kubo–Greenwood sums in our DFT code (100 atoms): 723 s on 16 vCPUs (AMD EPYC)."]}